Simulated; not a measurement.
{"formula": "Ag2CuAlS4", "space_group": "I-4", "property": "electric field gradients and quadrupole couplings", "method": {"name": "r²SCAN", "program": "dft", "known_error": "In our tests on 74 crystals, none a known magnet or with a U, 83 quadrupole couplings lay typically 10% from the measured ones, but small ones can be far off, and in four salts with nearly degenerate d orbitals Fe's Mössbauer splittings were mostly 1.6 to 3 times too large."}, "notes": ["The gradients are for atoms at rest. Vzz is the tensor's principal value of largest size. A coupling is the size of eQVzz/h, for the isotope's tabulated quadrupole moment Q (Stone, IAEA, INDC(NDS)-0833, 2021). A site's number counts its element's sites in the structure's order."], "caution": "Some of these results are doubtful; see the notes after them.", "structure": {"cell": {"a": 5.572, "c": 10.589}, "sites": [["Ag", "2a", 0, 0, 0], ["Ag", "2c", 0, 0.5, 0.25], ["Cu", "2b", 0, 0, 0.5], ["Al", "2d", 0, 0.5, 0.75], ["S", "8g", 0.2136, 0.25, 0.6254]], "relaxed_in": "r²SCAN", "starting_structure": "a calculated one from the Alexandria database"}, "values": {"sites": {"Ag1": {"Vzz_1e21_V_per_m2": 1.76, "asymmetry": 0.0}, "Ag2": {"Vzz_1e21_V_per_m2": 1.42, "asymmetry": 0.0}, "Cu": {"Vzz_1e21_V_per_m2": 0.43, "asymmetry": 0.0, "Vzz_axis": "along c", "isotope": "63Cu", "quadrupole_coupling_size_MHz": 2.27, "highest_NQR_line_MHz": 1.14}, "Al": {"Vzz_1e21_V_per_m2": -0.16, "asymmetry": 0.0, "isotope": "27Al", "quadrupole_coupling_size_MHz": 0.579, "highest_NQR_line_MHz": 0.174}, "S": {"Vzz_1e21_V_per_m2": -0.92, "asymmetry": 0.22, "isotope": "33S", "quadrupole_coupling_size_MHz": 1.54, "highest_NQR_line_MHz": 0.775}}}, "ground_state": {"method": "r²SCAN", "program": "dft", "energy_above_hull_meV_per_atom": 86, "magnetic_order": "ferromagnetic", "kind_of_order_is_decided_in_this_method": false}, "notes_on_the_results": {"notes": ["The run for the nuclei lost most of the crystal's weak moments, so its values aren't those of the magnetic state.", "By Löwdin's projections, Cu's d orbitals hold 9.59 electrons, and dxy + dx²−y² − (dxz + dyz)/2 − dz² is +0.04, with z along the axis of Vzz. These counts move charge from anions to cations, so they compare only between sites with like neighbours, and to about 0.03 electron. A positive imbalance makes Vzz more positive, but uneven p orbitals, which aren't counted, often outweigh it.", "At Ag1, Ag2, Al and S, a coarser mesh of k-points may change the gradient by up to a quarter, or by 0.04 × 10²¹ V/m² where it is small.", "The remaining notes are on the crystal's structure and ground state.", "The magnetic order is undecided, since the lowest states are too close to rank with confidence. DFT often gives a metal weak moments that the real one lacks, so this one's may not be real."]}, "run_times": {"this_property": ["r²SCAN single point with electric field gradients, 2 runs (8 atoms, spin-polarised): 81 s (1,152 k-points) and 3.6 min (15×15×15 k-mesh) on 16 vCPUs (AMD EPYC).", "r²SCAN single point (8 atoms, 600 k-points, spin-polarised): 47 s on 16 vCPUs (Intel Xeon).", "Together these used 92 vCPU-minutes."]}}